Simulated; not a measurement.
{"formula": "BaMo4O8(PO4)2", "space_group": "I-42m", "property": "point defect", "of": {"defect": "interstitial Ba"}, "method": {"name": "HSE06 supercell at one k-point, with the atoms held where r²SCAN left them after a search in PBEsol, and corrected for its size", "program": "VASP 6.6.1, with our DFT code for the band gap and the permittivities, and pydefect 0.10.1 for the correction"}, "notes": ["Charges from +2 to −4 were calculated, in a supercell of 92 atoms whose images lie 10.6 Å apart. There, at one mean-value k-point, away from Γ, VASP relaxed 17 defect structures with PBEsol, and then, with r²SCAN, the best at each charge that the defect held. A relaxation stops, often at its first step in the second functional, once it is predicted to gain under 4 meV more in the first or 8 meV in the second, and that gain is counted. One that runs out of steps may have up to 50 meV left. The size correction (after Kumagai and Oba) uses a static permittivity of 7.6 to 9.0 by axis.", "Only its likeliest places were calculated, so a lower one may have been missed.", "The remaining notes are on the crystal's structure and ground state.", "The gap in r²SCAN is typically 20 to 30% too narrow, by our tests."], "caution": "Some of these results are doubtful; see the notes after them.", "values": {"stable_charges": null, "transition_levels": null}, "structure": {"cell": {"a": 7.475, "c": 11.254}, "sites": [["Ba", "2a", 0, 0, 0], ["Mo", "8i", 0.1219, 0.1219, 0.3697], ["P", "4c", 0, 0.5, 0], ["O", "8i", 0.1291, 0.1291, 0.5865], ["O", "8i", 0.1411, 0.1411, 0.2211], ["O", "16j", 0.1144, 0.3744, 0.9222]], "relaxed_in": "r²SCAN", "starting_structure": "a measured one from the Crystallography Open Database"}, "ground_state": {"method": "r²SCAN", "program": "our DFT code", "energy_above_hull_meV_per_atom": 0, "magnetic_order": "none"}, "notes_on_the_results": {"notes": ["VASP then ran HSE06 on seven of the defect's structures and on the perfect cell, with the atoms held. Those are the states that were stable in r²SCAN or might become so, and the hybrid hasn't tested any other charge. The valence-band top is the perfect cell's highest level, moved by r²SCAN's step from its k-point to the true top, and the gap of 3.2 eV is HSE06's by our DFT code.", "Its levels in HSE06 aren't settled, since not every run finished soundly.", "Counting from the valence-band top, the study from r²SCAN's energies, in the same gap, has (+2/+1) at 2.20 eV; (+1/−1) at 2.54 eV; (−1/−2) at 2.79 eV; (−2/−3) at 3.10 eV. Not all of that study's levels are settled.", "These further numbers aren't settled. By HSE06's own states, at +2, 0, −1 and −2, (+2/0) lies 0.72 eV below the conduction-band bottom, (0/−1) lies 0.62 eV below the conduction-band bottom and (−1/−2) lies 0.29 eV below the conduction-band bottom."], "on_the_method": {"known_error": "This sort of defect wasn't checked systematically, but donors' levels deeper than 0.1 eV were 0.3 eV from measured ones on average, and anion vacancies' 0.5 eV."}}, "run_times": {"this_property": ["Our DFT code, r²SCAN single point (23 atoms, 3×3×3 k-mesh): 10 s on 4 vCPUs (AMD EPYC).", "Our DFT code, HSE06 single point with band energies (23 atoms, 3×3×3 k-mesh, bands at 5 k-points): 2.1 min on 16 vCPUs (AMD EPYC).", "Our DFT code, r²SCAN single point with band energies (23 atoms, 75 k-points, bands at 4 k-points): 17 s on 4 vCPUs (AMD EPYC).", "Our DFT code, r²SCAN DFPT Γ-point phonons, permittivity and Born charges with their ground state (23 atoms, 75 k-points, further k-points of its own for the field's response): 71 s on 16 vCPUs (AMD EPYC).", "pydefect, finite-size charge corrections, 22 runs: 2 to 3 s each on 4 vCPUs (AMD EPYC), summing to 58 s.", "Its runs, timed or not, include those on the perfect crystal, and the semilocal search for the defect's structures."]}}